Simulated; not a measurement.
{"series": "recombinative desorption, as the reaction changes (crystal: GaSb; face: (110); cover of the other sites: none; site: two bonded surface atoms)", "what_changes": "the reaction", "about": "These values are gathered from the members' own records, and the series may have further members that aren't given here. A pair of members is compared in the methods that have both. The methods disagree on it if two put it in opposite orders, each by more than any stated margin, and it's otherwise too close to tell if one is within that margin. Signs are counted likewise. A percentage is null where the mean size is within the margin. Agreement between methods doesn't show that they're right.", "quantities": [{"quantity": "the barrier from the lowest earlier minimum on the surface to the saddle, in eV", "methods_and_checks": ["Plane-wave PAW DFT on slabs in the DFT code, with no zero-point terms. A learned potential proposed the structures, r²SCAN+rVV10 converged them, and any other method is a single point on those. This sort of step missed our check against measurements. Against 6 measured barriers to the desorption of H₂ from Si, Ge and diamond, and of HCl and HBr from Ge, with zero-point terms added and the lowest of our mechanisms for each, r²SCAN+rVV10 was off by 0.33 eV on average (15% of their mean size), and too high in 4. On the same structures the error was 0.34 eV (15%) in HSE06-D3(BJ), 0.43 eV (19%) in rev-vdW-DF2, 0.49 eV (21%) in RPBE. Of 8 differences over 0.3 eV between those cases, r²SCAN+rVV10 had the right sign in 8, and was off by 0.63 eV (39%) on average. Most of the references rest on desorption peaks with an assumed prefactor, and are uncertain by about 15%. The largest misses, on diamond, are each for one mechanism. RPBE has no dispersion term, so can put a state that dispersion binds, as it does a large adsorbed molecule, far too high. The methods' agreement is therefore also counted without it."], "members": [{"member": "CH₃* + H* → CH₄(g), at two bonded surface atoms (Ga–CH₃ and Sb–H)", "r²SCAN+rVV10": 1.34, "HSE06-D3(BJ)": 1.43, "rev-vdW-DF2": 1.25, "RPBE": 1.29, "ωB97M-V": 1.63}, {"member": "Cl* + H* → HCl(g), at two bonded surface atoms (Ga–Cl and Sb–H)", "r²SCAN+rVV10": 1.28, "HSE06-D3(BJ)": 1.37, "rev-vdW-DF2": 1.12, "RPBE": 1.12, "ωB97M-V": 1.6}, {"member": "C₂H₅* + H* → C₂H₆(g), at two bonded surface atoms (Ga–C₂H₅ and Sb–H)", "r²SCAN+rVV10": 1.26, "HSE06-D3(BJ)": 1.36, "rev-vdW-DF2": 1.18, "RPBE": 1.24, "ωB97M-V": 1.56}, {"member": "H* + H* → H₂(g), at two bonded surface atoms (Ga–H and Sb–H)", "r²SCAN+rVV10": 1.13, "HSE06-D3(BJ)": 1.22, "rev-vdW-DF2": 1.04, "RPBE": 1.05, "ωB97M-V": 1.41}], "agreement": {"margin": 0.03, "all methods but RPBE": {"on_each_member's_sign": {"agree": 4, "disagree": 0}, "on_each_pair's_order": {"agree": 4, "disagree": 1, "too_close_to_tell": 1}}, "all methods": {"on_each_member's_sign": {"agree": 4, "disagree": 0}, "on_each_pair's_order": {"agree": 4, "disagree": 1, "too_close_to_tell": 1}}, "HSE06-D3(BJ) against r²SCAN+rVV10": {"on_each_member's_sign": {"agree": 4, "disagree": 0}, "on_each_pair's_order": {"agree": 5, "disagree": 0, "too_close_to_tell": 1}, "mean_difference": 0.0925, "mean_absolute_difference_as_percent_of_the_mean_size": 7.4, "mean_absolute_difference_in_changes_between_members_as_percent_of_their_mean_size": 4.6}, "rev-vdW-DF2 against r²SCAN+rVV10": {"on_each_member's_sign": {"agree": 4, "disagree": 0}, "on_each_pair's_order": {"agree": 5, "disagree": 0, "too_close_to_tell": 1}, "mean_difference": -0.105, "mean_absolute_difference_as_percent_of_the_mean_size": 8.4, "mean_absolute_difference_in_changes_between_members_as_percent_of_their_mean_size": 36.9}, "ωB97M-V against r²SCAN+rVV10": {"on_each_member's_sign": {"agree": 4, "disagree": 0}, "on_each_pair's_order": {"agree": 4, "disagree": 0, "too_close_to_tell": 2}, "mean_difference": 0.297, "mean_absolute_difference_as_percent_of_the_mean_size": 23.8, "mean_absolute_difference_in_changes_between_members_as_percent_of_their_mean_size": 20.0}, "RPBE against r²SCAN+rVV10": {"on_each_member's_sign": {"agree": 4, "disagree": 0}, "on_each_pair's_order": {"agree": 5, "disagree": 0, "too_close_to_tell": 1}, "mean_difference": -0.0775, "mean_absolute_difference_as_percent_of_the_mean_size": 6.2, "mean_absolute_difference_in_changes_between_members_as_percent_of_their_mean_size": 69.2}}}, {"quantity": "the largest rise on the whole way from the reactants to the products, any desorption included, in eV", "methods_and_checks": ["Plane-wave PAW DFT on slabs in the DFT code, with no zero-point terms. A learned potential proposed the structures, r²SCAN+rVV10 converged them, and any other method is a single point on those. This sort of step missed our check against measurements. Against 6 measured barriers to the desorption of H₂ from Si, Ge and diamond, and of HCl and HBr from Ge, with zero-point terms added and the lowest of our mechanisms for each, r²SCAN+rVV10 was off by 0.33 eV on average (15% of their mean size), and too high in 4. On the same structures the error was 0.34 eV (15%) in HSE06-D3(BJ), 0.43 eV (19%) in rev-vdW-DF2, 0.49 eV (21%) in RPBE. Of 8 differences over 0.3 eV between those cases, r²SCAN+rVV10 had the right sign in 8, and was off by 0.63 eV (39%) on average. Most of the references rest on desorption peaks with an assumed prefactor, and are uncertain by about 15%. The largest misses, on diamond, are each for one mechanism. RPBE has no dispersion term, so can put a state that dispersion binds, as it does a large adsorbed molecule, far too high. The methods' agreement is therefore also counted without it."], "members": [{"member": "CH₃* + H* → CH₄(g), at two bonded surface atoms (Ga–CH₃ and Sb–H)", "r²SCAN+rVV10": 1.34, "HSE06-D3(BJ)": 1.43, "rev-vdW-DF2": 1.25, "RPBE": 1.29, "ωB97M-V": 1.63}, {"member": "Cl* + H* → HCl(g), at two bonded surface atoms (Ga–Cl and Sb–H)", "r²SCAN+rVV10": 1.28, "HSE06-D3(BJ)": 1.37, "rev-vdW-DF2": 1.12, "RPBE": 1.12, "ωB97M-V": 1.6}, {"member": "C₂H₅* + H* → C₂H₆(g), at two bonded surface atoms (Ga–C₂H₅ and Sb–H)", "r²SCAN+rVV10": 1.26, "HSE06-D3(BJ)": 1.36, "rev-vdW-DF2": 1.18, "RPBE": 1.24, "ωB97M-V": 1.56}, {"member": "H* + H* → H₂(g), at two bonded surface atoms (Ga–H and Sb–H)", "r²SCAN+rVV10": 1.13, "HSE06-D3(BJ)": 1.22, "rev-vdW-DF2": 1.04, "RPBE": 1.05, "ωB97M-V": 1.41}], "agreement": {"margin": 0.03, "all methods but RPBE": {"on_each_member's_sign": {"agree": 4, "disagree": 0}, "on_each_pair's_order": {"agree": 4, "disagree": 1, "too_close_to_tell": 1}}, "all methods": {"on_each_member's_sign": {"agree": 4, "disagree": 0}, "on_each_pair's_order": {"agree": 4, "disagree": 1, "too_close_to_tell": 1}}, "HSE06-D3(BJ) against r²SCAN+rVV10": {"on_each_member's_sign": {"agree": 4, "disagree": 0}, "on_each_pair's_order": {"agree": 5, "disagree": 0, "too_close_to_tell": 1}, "mean_difference": 0.0925, "mean_absolute_difference_as_percent_of_the_mean_size": 7.4, "mean_absolute_difference_in_changes_between_members_as_percent_of_their_mean_size": 4.6}, "rev-vdW-DF2 against r²SCAN+rVV10": {"on_each_member's_sign": {"agree": 4, "disagree": 0}, "on_each_pair's_order": {"agree": 5, "disagree": 0, "too_close_to_tell": 1}, "mean_difference": -0.105, "mean_absolute_difference_as_percent_of_the_mean_size": 8.4, "mean_absolute_difference_in_changes_between_members_as_percent_of_their_mean_size": 36.9}, "ωB97M-V against r²SCAN+rVV10": {"on_each_member's_sign": {"agree": 4, "disagree": 0}, "on_each_pair's_order": {"agree": 4, "disagree": 0, "too_close_to_tell": 2}, "mean_difference": 0.297, "mean_absolute_difference_as_percent_of_the_mean_size": 23.8, "mean_absolute_difference_in_changes_between_members_as_percent_of_their_mean_size": 20.0}, "RPBE against r²SCAN+rVV10": {"on_each_member's_sign": {"agree": 4, "disagree": 0}, "on_each_pair's_order": {"agree": 5, "disagree": 0, "too_close_to_tell": 1}, "mean_difference": -0.0775, "mean_absolute_difference_as_percent_of_the_mean_size": 6.2, "mean_absolute_difference_in_changes_between_members_as_percent_of_their_mean_size": 69.2}}}, {"quantity": "the reaction energy, in eV", "methods_and_checks": ["Plane-wave PAW DFT on slabs in the DFT code, with no zero-point terms. A learned potential proposed the structures, r²SCAN+rVV10 converged them, and any other method is a single point on those. This sort of step missed our check against measurements. Against 6 measured barriers to the desorption of H₂ from Si, Ge and diamond, and of HCl and HBr from Ge, with zero-point terms added and the lowest of our mechanisms for each, r²SCAN+rVV10 was off by 0.33 eV on average (15% of their mean size), and too high in 4. On the same structures the error was 0.34 eV (15%) in HSE06-D3(BJ), 0.43 eV (19%) in rev-vdW-DF2, 0.49 eV (21%) in RPBE. Of 8 differences over 0.3 eV between those cases, r²SCAN+rVV10 had the right sign in 8, and was off by 0.63 eV (39%) on average. Most of the references rest on desorption peaks with an assumed prefactor, and are uncertain by about 15%. The largest misses, on diamond, are each for one mechanism. RPBE has no dispersion term, so can put a state that dispersion binds, as it does a large adsorbed molecule, far too high. The methods' agreement is therefore also counted without it."], "members": [{"member": "CH₃* + H* → CH₄(g), at two bonded surface atoms (Ga–CH₃ and Sb–H)", "r²SCAN+rVV10": -0.36, "HSE06-D3(BJ)": -0.28, "rev-vdW-DF2": -0.48, "RPBE": -0.85, "ωB97M-V": -0.26}, {"member": "Cl* + H* → HCl(g), at two bonded surface atoms (Ga–Cl and Sb–H)", "r²SCAN+rVV10": 1.14, "HSE06-D3(BJ)": 1.19, "rev-vdW-DF2": 0.96, "RPBE": 0.59, "ωB97M-V": 1.18}, {"member": "C₂H₅* + H* → C₂H₆(g), at two bonded surface atoms (Ga–C₂H₅ and Sb–H)", "r²SCAN+rVV10": -0.32, "HSE06-D3(BJ)": -0.24, "rev-vdW-DF2": -0.44, "RPBE": -0.92, "ωB97M-V": -0.23}, {"member": "H* + H* → H₂(g), at two bonded surface atoms (Ga–H and Sb–H)", "r²SCAN+rVV10": -0.02, "HSE06-D3(BJ)": 0.04, "rev-vdW-DF2": -0.18, "RPBE": -0.33, "ωB97M-V": 0.08}], "agreement": {"margin": 0.03, "all methods but RPBE": {"on_each_member's_sign": {"agree": 3, "disagree": 1}, "on_each_pair's_order": {"agree": 5, "disagree": 0, "too_close_to_tell": 1}}, "all methods": {"on_each_member's_sign": {"agree": 3, "disagree": 1}, "on_each_pair's_order": {"agree": 5, "disagree": 1}}, "HSE06-D3(BJ) against r²SCAN+rVV10": {"on_each_member's_sign": {"agree": 3, "disagree": 0, "too_close_to_tell": 1}, "on_each_pair's_order": {"agree": 6, "disagree": 0}, "mean_difference": 0.0675, "mean_absolute_difference_as_percent_of_the_mean_size": 14.7, "mean_absolute_difference_in_changes_between_members_as_percent_of_their_mean_size": 2.3}, "rev-vdW-DF2 against r²SCAN+rVV10": {"on_each_member's_sign": {"agree": 3, "disagree": 0, "too_close_to_tell": 1}, "on_each_pair's_order": {"agree": 6, "disagree": 0}, "mean_difference": -0.145, "mean_absolute_difference_as_percent_of_the_mean_size": 31.5, "mean_absolute_difference_in_changes_between_members_as_percent_of_their_mean_size": 4.6}, "ωB97M-V against r²SCAN+rVV10": {"on_each_member's_sign": {"agree": 3, "disagree": 0, "too_close_to_tell": 1}, "on_each_pair's_order": {"agree": 5, "disagree": 0, "too_close_to_tell": 1}, "mean_difference": 0.0825, "mean_absolute_difference_as_percent_of_the_mean_size": 17.9, "mean_absolute_difference_in_changes_between_members_as_percent_of_their_mean_size": 4.0}, "RPBE against r²SCAN+rVV10": {"on_each_member's_sign": {"agree": 3, "disagree": 0, "too_close_to_tell": 1}, "on_each_pair's_order": {"agree": 5, "disagree": 1}, "mean_difference": -0.487, "mean_absolute_difference_as_percent_of_the_mean_size": 106.0, "mean_absolute_difference_in_changes_between_members_as_percent_of_their_mean_size": 19.4}}}]}